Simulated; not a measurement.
{"formula": "Nb2C", "space_group": "P-31m", "property": "shifts of the vibrations at Γ with pressure", "method": {"name": "harmonic modes at Γ, from force constants by perturbation theory in r²SCAN, in cells with 2% less and more volume, with the shape and atoms relaxed", "program": "The DFT code, with our own scripts for the modes and their slopes", "known_error": "In our only test on a metal, Sb, the slope was nearly twice the measured one, while in 14 insulators without moments, half of 62 measured slopes, all under 10 cm⁻¹ per GPa, were met within 0.4."}, "notes": ["A Grüneisen parameter is −d ln ν/d ln V, and a slope is that times the frequency over the bulk modulus, both at zero pressure and 0 K.", "In our tests, two codes' Grüneisen parameters differed by up to 0.15 for lines above 170 cm⁻¹, and mostly by up to 0.4 for those from 90 to 150, and none under 90 was compared. For a line near 90 cm⁻¹ that pressure softens fast, they were −5.9 and −4.4.", "In our tests on 20 non-magnetic metals in r²SCAN, 1.5 times the k-points along each axis changed the highest line's Grüneisen parameter by 3% or less in 18, and by 10 and 14% in the other two.", "The k-points can move a metal's low modes far: in our tests a denser mesh raised one by half in one metal, and made a large imaginary one real in another."], "caution": "Some of these results are doubtful; see the notes after them.", "structure": {"cell": {"a": 5.431, "c": 4.949}, "sites": [["Nb", "6k", 0.3376, 0, 0.2491], ["C", "1a", 0, 0, 0], ["C", "2d", "1/3", "2/3", 0.5]], "relaxed_in": "r²SCAN", "starting_structure": "a calculated one from the Materials Cloud three-dimensional crystals database, as copied in the data set Massive Atomic Diversity"}, "values": {"highest_mode_slope_cm-1_per_GPa": 3.6, "highest_mode_gruneisen_parameter": 1.39, "least_gruneisen_parameter_of_modes_from_50_cm-1": 0.75, "modes": [{"frequency_cm-1": 141, "symmetry": "Eg", "allowed_in": "Raman", "gruneisen_parameter": 1.1, "slope_cm-1_per_GPa": 0.6, "kinetic_energy_and_motion": "Nb 99%"}, {"frequency_cm-1": 190, "symmetry": "Eu", "allowed_in": "infrared", "gruneisen_parameter": 0.84, "slope_cm-1_per_GPa": 0.6, "kinetic_energy_and_motion": "Nb 98%"}, {"frequency_cm-1": 199, "symmetry": "A1g", "allowed_in": "Raman", "gruneisen_parameter": 1.91, "slope_cm-1_per_GPa": 1.5, "kinetic_energy_and_motion": "Nb 100%"}, {"frequency_cm-1": 203, "symmetry": "Eg", "allowed_in": "Raman", "gruneisen_parameter": 1.88, "slope_cm-1_per_GPa": 1.5, "kinetic_energy_and_motion": "Nb 100%"}, {"frequency_cm-1": 208, "symmetry": "Eu", "allowed_in": "infrared", "gruneisen_parameter": 2.0, "slope_cm-1_per_GPa": 1.7, "kinetic_energy_and_motion": "Nb 98%"}, {"frequency_cm-1": 210, "symmetry": "A2g", "allowed_in": "neither Raman nor infrared", "gruneisen_parameter": 0.86, "slope_cm-1_per_GPa": 0.7, "kinetic_energy_and_motion": "Nb 95%"}, {"frequency_cm-1": 211, "symmetry": "A2u", "allowed_in": "infrared", "gruneisen_parameter": 0.75, "slope_cm-1_per_GPa": 0.6, "kinetic_energy_and_motion": "Nb 96%"}, {"frequency_cm-1": 218, "symmetry": "Eg", "allowed_in": "Raman", "gruneisen_parameter": 1.97, "slope_cm-1_per_GPa": 1.7, "kinetic_energy_and_motion": "Nb 99%"}, {"frequency_cm-1": 262, "symmetry": "A1u", "allowed_in": "neither Raman nor infrared", "gruneisen_parameter": 1.63, "slope_cm-1_per_GPa": 1.7, "kinetic_energy_and_motion": "Nb 100%"}, {"frequency_cm-1": 310, "symmetry": "A1g", "allowed_in": "Raman", "gruneisen_parameter": 1.64, "slope_cm-1_per_GPa": 2.0, "kinetic_energy_and_motion": "Nb 100%"}, {"frequency_cm-1": 548, "symmetry": "A2u", "allowed_in": "infrared", "gruneisen_parameter": 1.7, "slope_cm-1_per_GPa": 3.7, "kinetic_energy_and_motion": "C 91%; stretches Nb–C"}, {"frequency_cm-1": 589, "symmetry": "A2u", "allowed_in": "infrared", "gruneisen_parameter": 1.5, "slope_cm-1_per_GPa": 3.5, "kinetic_energy_and_motion": "C 99%; stretches Nb–C"}, {"frequency_cm-1": 595, "symmetry": "Eu", "allowed_in": "infrared", "gruneisen_parameter": 1.93, "slope_cm-1_per_GPa": 4.6, "kinetic_energy_and_motion": "C 94%; stretches Nb–C"}, {"frequency_cm-1": 608, "symmetry": "A2g", "allowed_in": "neither Raman nor infrared", "gruneisen_parameter": 1.48, "slope_cm-1_per_GPa": 3.6, "kinetic_energy_and_motion": "C 95%; stretches Nb–C"}, {"frequency_cm-1": 635, "symmetry": "Eu", "allowed_in": "infrared", "gruneisen_parameter": 1.43, "slope_cm-1_per_GPa": 3.6, "kinetic_energy_and_motion": "C 96%; stretches Nb–C"}, {"frequency_cm-1": 641, "symmetry": "Eg", "allowed_in": "Raman", "gruneisen_parameter": 1.39, "slope_cm-1_per_GPa": 3.6, "kinetic_energy_and_motion": "C 97%; stretches Nb–C"}], "bulk_modulus_GPa": 250, "percent_change_of_axes_for_1_percent_of_volume": {"a": 0.33, "c": 0.34}}, "ground_state": {"method": "r²SCAN", "program": "dft", "energy_above_hull_meV_per_atom": 21, "magnetic_order": "none"}, "notes_on_the_results": {"notes": ["If it's really a metal, free electrons largely hide the infrared lines.", "A separate calculation of its harmonic spectrum, by frozen waves, found no imaginary mode at its own wavevectors.", "The remaining notes are on the crystal's structure and ground state.", "The crystal lies 21 meV per atom above another structure of this formula, one from the Materials Project in space group Pnma."]}, "run_times": {"this_property": ["r²SCAN relaxation in a fixed cell, 5 runs (9 atoms, 810 k-points): from 8 s (2 steps) to 13 s (4 steps) on 16 vCPUs (AMD EPYC), summing to 54 s.", "r²SCAN DFPT Γ-point phonons with their ground state, 3 runs (9 atoms, 810 k-points): 6.2 to 7.1 min each on 16 vCPUs (AMD EPYC), summing to 20 min.", "Together these used 5.4 vCPU-hours."]}}